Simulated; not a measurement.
{"formula": "Sr2ZnO3", "space_group": "Pnma", "property": "orbital make-up of the electronic states", "method": {"name": "r²SCAN, with Löwdin's projections of the states", "program": "our DFT code", "known_error": "In our tests on 61 crystals, our DFT code and VASP agreed within 0.05 eV on a centre and 1 point on a share nine times in ten, but another choice of orbitals often changes a share by 10 to 60% of itself, and typically moves a centre by 0.1 eV, or by 0.3 for an early metal's d and 0.7 for a metal's p."}, "notes": ["Our DFT code projects the states on free atoms' orbitals, made orthogonal by Löwdin's method, and our own script averages over energy, so counts and shares are approximate.", "A shell's centre is the mean energy of the middle 80% of its filled states, over all its element's atoms, and its marks are the means around their 10% and 90% points. Its count includes its share of the bonds, so a formally empty shell has one too.", "What a shell has below the lowest energy that is counted, as in the 2s bands of N, O and F, is left out, so its count can be short.", "In our tests against measurement (in arXiv:1505.05245 and arXiv:2007.11150), r²SCAN put the d states of Zn and Cd 1.6 to 3.2 eV too high.", "Energies are from the valence-band top, and states are counted down to −12 eV, or −17 for Zn 3d. A shell may have gaps between its marks, so its centre is a mean and needn't be a level. Weight in a distant band can pull a mark far out, and the centre too.", "The shares of the highest filled and the lowest empty state are means over any states that are degenerate with them. Those within 0.3 eV can differ, since a flatter band nearby can outweigh that state.", "The empty d shell of Sr is projected on for the shares, and not for the counts.", "The d shell of Sr is wide enough to take in part of the neighbours' states, so its weight in the filled states can be too high.", "The remaining notes are on the crystal's structure and ground state.", "The gap in r²SCAN is typically 20 to 30% too narrow, by our tests."], "caution": "Some of these results are doubtful; see the notes after them.", "values": {"filled_shells": {"Zn 3d": {"electrons_per_atom": 9.9, "centre_eV": -4.88, "lower_mark_eV": -5.3, "upper_mark_eV": -2.9}, "O 2p": {"electrons_per_atom": 5.4, "centre_eV": -1.4, "lower_mark_eV": -3.8, "upper_mark_eV": -0.4}}, "shares_within_0.3_eV_of_the_valence_band_top_percent": {"O 2p": 87, "Zn 3d": 8, "Sr 4d": 2, "the rest": 3}, "shares_within_0.3_eV_of_the_conduction_band_bottom_percent": {"O 2p": 8, "Sr 4d": 4, "the rest": 88}, "shares_of_the_highest_filled_state_percent": {"O 2p": 90, "Zn 3d": 6, "Sr 4d": 1, "the rest": 2}, "shares_of_the_lowest_empty_state_percent": {"O 2p": 4, "Sr 4d": 4, "the rest": 92}}, "structure": {"cell": {"a": 7.222, "b": 3.485, "c": 13.917}, "sites": [["Sr", "4c", 0.0912, 0.25, 0.2175], ["Sr", "4c", 0.2196, 0.25, 0.9514], ["Zn", "4c", 0.1121, 0.25, 0.6248], ["O", "4c", 0.0197, 0.25, 0.4], ["O", "4c", 0.1655, 0.25, 0.7667], ["O", "4c", 0.363, 0.25, 0.5711]], "relaxed_in": "r²SCAN", "starting_structure": "a guess, made by putting other elements into another crystal's structure, and relaxing or resizing it with learned potentials"}, "ground_state": {"method": "r²SCAN", "program": "our DFT code", "energy_above_hull_meV_per_atom": 6, "magnetic_order": "none"}, "notes_on_the_results": {"notes": ["The rest of the states lies in shells that aren't named, such as most elements' outer s, or in no orbital, as between the atoms. At the conduction-band bottom it is so large that the named shells are a poor description. Most metals' empty p shells aren't projected on, so their neighbours' counts and shares take in part of that weight."]}, "run_times": {"this_property": ["Our DFT code, r²SCAN single point with density of states, 2 runs (24 atoms, 84 k-points, 512-point k-mesh for the density of states): 41 to 44 s each on 16 vCPUs (AMD EPYC).", "Of these, the runs added for the analysis of the shells (methods run: r²SCAN) used 11 vCPU-minutes.", "Of these, the runs added for the analysis of the band edges (methods run: r²SCAN) used 12 vCPU-minutes.", "A calculation may also rest on runs that weren't added for it."]}}